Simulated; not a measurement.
{"step": "O2* → 2 O*", "covered_by": "(Cp)*, 2 in the cell, or 1.3 a nm²", "abbreviations": {"Cp": "cyclopentadienyl, C5H5"}, "face": "Ru(0001)", "about": "Part of a network of reactions for the thermal atomic layer deposition of Ru on itself. The slab was cut from the crystal at rev-vdW-DF2's lattice (a = 2.711, c = 4.276 Å), and is 6.4 Å thick, with its lowest 50% of atoms held. In rev-vdW-DF2's tests of this slab with Cl, CO and an adatom, a finer k-mesh than the energies' moved an energy of adsorption by up to 0.01 eV (0.5%), a wider cell (where the site was the same) by 0.01 eV (0.6%), and more held layers by 0.07 eV (3.3%), where the percentages are of those energies' mean size.", "method": "Plane-wave PAW DFT in our DFT code. rev-vdW-DF2 made the structures and vibrations, from starts that learned potentials proposed, and r²SCAN+rVV10, optB88-vdW and RPBE are single points on those structures. optB88-vdW is close kin to rev-vdW-DF2, so their agreement shows little. RPBE has no dispersion, so it binds large fragments too weakly, to the slab and to each other. A star marks what is adsorbed. Energies are electronic, with no zero-point energy unless they say so. PET-MAD ran with D3 dispersion. The slab is Ru100, with its lowest 50 atoms held, in a cell of 1.59 nm² by 22.5 Å, with a dipole correction. Its k-mesh is 2×2 shifted for structures and 3×3 shifted for energies, which are extrapolated from a Gaussian smearing of 0.2 eV. Each energy had a search for lower electronic states. rev-vdW-DF2's also tested for a magnet, and the other methods have spin only where it found one. In a bond or a structure the slab's atoms are marked (s) and the layer's (l), and z is from the slab's highest atom under the layer alone. Atoms count as bonded within 1.22 times the sum of their covalent radii plus 0.1 Å, and hollows of different stacking aren't told apart. Wavenumbers are with the slab held still, so by the reduced mass the stretch of a bond to one of its atoms is too low, by up to about half where that atom is much the lighter. The layer is held still too, so the stretch of a heavy atom's bond to one of its light atoms can be several times too low. The layer's copies are spectators, and whatever the equation names is added to them. Every structure has that same count, which stay whole on the slab but are arranged anew, and its energy is taken against the layer alone, as its own search arranged it, which needn't be the lowest way. What is added can squeeze the spectators into the rest of a small cell, which can cost more than on a wide face at this coverage. Only a metal atom that is added, bare or in a complex, may bond to spectators, and not if one of its ligands is their like. Any other bond to one counts as another species, and so as another step. Whether such a layer would form, or last at a process's temperature, isn't tested here. Each reactant and product is at its lowest found, in a cell of its own with the whole layer. But O2* was sought by landing the free molecule, so a lower form may lie behind a barrier. A path may pass through such a form, and the values still count from the given one.", "the_layer_alone_in_rev-vdW-DF2": {"copies_by_their_bonds": {"C to 1 Ru (×5)": 2}}, "search": "The learned potential PET-MAD began 18 scans and 40 guesses with the bonds half made, tried tops in 112 further arrangements of the spectators, and refined the lowest. DFT tried 4 of its lowest paths, and a lower one may exist. Moves between sites, of the spectators too, are taken to be faster than the step.", "known_errors": ["Against 15 barriers of small molecules on Ru, Rh, Ir and NiAl, derived from measurements (three are those of functionals that match molecular beams, one of them RPBE), the mean absolute error was 0.41 eV (46% of the mean size) in rev-vdW-DF2, 0.50 (55%) in r²SCAN+rVV10, 0.35 (39%) in optB88-vdW and 0.16 (18%) in RPBE. On average rev-vdW-DF2 put the 7 from the gas 0.56 eV (77%) too low, the 5 splittings on the surface 0.29 eV (31%) too low and the 3 recombinations 0.28 eV (22%) too high. In rev-vdW-DF2, 29 differences between them of over 0.2 eV (0.87 on average) were 58% off, and 86% had the right sign. So rev-vdW-DF2 missed our pass mark (0.2 eV and 25%, with differences under 50% off and 85% right in sign). RPBE met it. Trends between faces are barely tested. No measured case had a halogen, a precursor or a large ligand, or was on Mo or a silicide.", "That check is of clean faces. Among spectators only two values were checked, water's binding among O on Ru and CO's barrier to burning among O on Rh (with 0.44 of a layer, against the measured 0.5), and the mean absolute error was 0.18 eV (20% of the mean size) in rev-vdW-DF2, 0.33 (37%) in r²SCAN+rVV10, 0.18 (21%) in optB88-vdW and 0.27 (30%) in RPBE. These are too few for a pass.", "A lower arrangement may exist. A fragment that is no step's reactant has seldom had such a start.", "Of 161 random states and tops on covered faces, a search twice as long from another seed found one lower by over 0.1 eV for 29 (18%), by 1.12 eV at most, and only a higher one for 25. It found one for 1 of the 2 that had none.", "In 14 random cases with no spin in the narrower cells, VASP's r²SCAN+rVV10 gave the saddles' heights over their two ends within 0.008 eV of this program's on average (1.0% of their mean size), and 0.04 eV at worst."], "outcome": "The top is a saddle that was converged on DFT's forces, with a negative curvature along its mode. DFT relaxations from its two sides gave the structures before and after it. Those could stop at 0.05 eV/Å, so either may be a shelf and no true minimum.", "top_above_the_reactants_eV": {"covered": {"rev-vdW-DF2": 0.01, "r²SCAN+rVV10": 0.03, "optB88-vdW": 0.0, "RPBE": 0.02, "range": "0.03 eV, of values near zero (0.03 eV without RPBE)"}}, "top_above_the_free_molecule_eV": {"covered": {"rev-vdW-DF2": -2.37, "r²SCAN+rVV10": -2.3, "optB88-vdW": -2.42, "RPBE": -1.55, "range": "0.87 eV, 40% of their mean size (0.12 eV without RPBE)", "signs": "agree"}}, "top_above_the_products_eV": {"covered": {"rev-vdW-DF2": 3.71, "r²SCAN+rVV10": 4.02, "optB88-vdW": 3.69, "RPBE": 3.46, "range": "0.56 eV, 15% of their mean size (0.33 eV without RPBE)"}}, "reaction_energy_eV": {"covered": {"rev-vdW-DF2": -3.7, "r²SCAN+rVV10": -3.99, "optB88-vdW": -3.69, "RPBE": -3.44, "range": "0.55 eV, 15% of their mean size (0.30 eV without RPBE)", "signs": "agree"}}, "rates": {"about": "By transition-state theory, at kT/h over the highest in free energy of the top and the two sides, with no tunnelling, diffusion or count of equivalent paths. Where two fragments meet, a constant is per site, and is to be multiplied by both coverages. The adsorbate's atoms vibrate harmonically on a rigid slab, with imaginary modes and those under 50 cm⁻¹ raised to that, which understates the entropy of what is loosely bound. They leave out the layer's own vibrations and the entropy of its arrangements.", "°C": [200, 300, 400], "forward": {"rev-vdW-DF2_zero_point_change_to_the_top_eV": -0.03, "rev-vdW-DF2_prefactor_over_the_top_at_300_°C_per_s": "7.7e+12", "log10_rate_constant_per_s": {"rev-vdW-DF2": [13.0, 13.1, 13.1], "r²SCAN+rVV10": [12.8, 12.9, 12.9], "optB88-vdW": [13.0, 13.1, 13.1], "RPBE": [13.0, 13.0, 13.0], "range": [0.2, 0.2, 0.2], "range_without_RPBE": [0.2, 0.2, 0.2]}}, "backward": {"rev-vdW-DF2_zero_point_change_to_the_top_eV": -0.05, "rev-vdW-DF2_prefactor_over_the_top_at_300_°C_per_s": "3.1e+13", "log10_rate_constant_per_s": {"rev-vdW-DF2": [-25.6, -18.6, -13.8], "r²SCAN+rVV10": [-28.8, -21.4, -16.1], "optB88-vdW": [-25.4, -18.5, -13.7], "RPBE": [-22.9, -16.5, -12.0], "range": [5.9, 4.9, 4.1], "range_without_RPBE": [3.4, 2.9, 2.4]}}, "from_the_gas": {"about": "Of an ideal gas that is trapped at every collision, and then either leaves or takes this step, on 15 sites a nm². It assumes a free way to where the path begins, which may be a ready hole in the layer, so the real chance may be orders of magnitude lower.", "collisions_per_site_and_s_at_10_Pa": [14000.0, 13000.0, 12000.0], "log10_chance_per_collision_if_the_way_in_is_free": {"rev-vdW-DF2": [0.0, 0.0, 0.0], "r²SCAN+rVV10": [0.0, 0.0, 0.0], "optB88-vdW": [0.0, 0.0, 0.0], "RPBE": [0.0, 0.0, 0.0], "range": [0.0, 0.0, 0.0], "range_without_RPBE": [0.0, 0.0, 0.0]}}}, "in_rev-vdW-DF2": {"apart": {"O2*": "O to 1 Ru; O to 2 Ru", "O*": "O to 3 Ru"}, "along_the_path": {"before": {"eV_against_the_top_on_the_structures_mesh": -0.01, "parting_O1–O2_Å": 1.5, "bonded": "O to 1 Ru; O to 2 Ru"}, "top": {"eV_against_the_top_on_the_structures_mesh": 0.0, "parting_O1–O2_Å": 1.57, "bonded": "O to 1 Ru; O to 2 Ru"}, "after": {"eV_against_the_top_on_the_structures_mesh": -3.08, "parting_O1–O2_Å": 4.02, "bonded": "O to 3 Ru (×2)"}}, "at_the_top": {"bonds_to_the_slab_Å": {"O1–Ru(s)": [1.92], "O2–Ru(s)": [2.09, 2.09]}, "own_bonds_Å": {"O1–O2": 1.57}, "bader_charge_e": -0.99, "bader_charges_e": {"O1": -0.46, "O2": -0.53}, "work_function_eV": {"the_layer_alone": 4.33, "with_it": 4.47}, "wavenumbers_cm-1": "310i 107 234 266 437 532", "to_the_nearest_spectators_Å": ["O2–H(l) 2.23", "O1–H(l) 4.51"], "structure_Å": "O1 0.00 0.00 1.79; O2 0.03 -1.55 1.54; Ru(s) 0.03 0.67 -0.01; Ru(s) -1.31 -1.75 -0.05; Ru(s) 1.37 -1.74 -0.04; H(l) -0.26 -3.53 2.52; H(l) -4.43 -0.42 2.50"}}, "notes": ["On the clean face's lowest proposed path DFT found no saddle, as it only falls towards the products, so there is no top to compare.", "Some of the clean face's values are from a cell of another width."], "doubts": ["The barrier to getting through the layer from the gas has no estimate here, and may be what limits this step.", "Some of these results are doubtful; see the notes after them."], "notes_on_the_results": {"doubts": ["In rev-vdW-DF2 3 of 4 starts of O2* didn't stay as they were. The lowest of those became 2 O*, 3.26 eV below the given state, which may be short-lived.", "On PET-MAD 6 of 56 starts of O2* broke up, so it may split where it reaches the slab, as most of those starts put it in a ready hole in the layer. Its state is only the lowest that stayed whole."]}, "run_times": ["a search for a fragment's layers with the learned potential PET-MAD (180 atoms): 3,117 s on 16 vCPUs (AMD EPYC).", "anneals by molecular dynamics, and relaxations with a learned potential, and not DFT (120 atoms): 111 s on one shared H100.", "relaxations with a learned potential, and not DFT (120 atoms): 2 s on one shared H100.", "rev-vdW-DF2 relaxation of a slab in our DFT code, 4 runs (120 atoms): 376 to 642 s each on 16 vCPUs (AMD EPYC).", "rev-vdW-DF2 single point on a slab in our DFT code, with a search for lower electronic states, 4 runs (120 to 122 atoms): 217 to 1,063 s each on 16 vCPUs (AMD EPYC, Intel Xeon).", "a search for a fragment's poses with the learned potential PET-MAD (102 atoms): 189 s on 16 vCPUs (AMD EPYC).", "a search for a step's saddles with the learned potential PET-MAD, 2 runs (102 to 122 atoms): 743 to 1,776 s each on 16 vCPUs (AMD EPYC).", "a search for a fragment's poses among spectators with the learned potential PET-MAD (122 atoms): 312 s on 16 vCPUs (Intel Xeon).", "rev-vdW-DF2 search for a saddle and its ends in our DFT code, with the learned potential PET-MAD choosing the steps (122 atoms): 8,409 s on 16 vCPUs (Intel Xeon).", "r²SCAN+rVV10 single point on a slab in our DFT code, with a search for lower electronic states, 2 runs (120 to 122 atoms): 338 to 756 s each on 16 vCPUs (AMD EPYC, Intel Xeon).", "optB88-vdW single point on a slab in our DFT code, with a search for lower electronic states, 2 runs (120 to 122 atoms): 136 to 198 s each on 16 vCPUs (Intel Xeon).", "RPBE single point on a slab in our DFT code, with a search for lower electronic states, 2 runs (120 to 122 atoms): 87 to 123 s each on 16 vCPUs (AMD EPYC).", "rev-vdW-DF2 force constants of an adsorbate by finite differences in our DFT code (122 atoms): 554 s on 16 vCPUs (Intel Xeon)."]}